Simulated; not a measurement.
{"formula": "CdZnGe2P4", "space_group": "I-4", "property": "lattice thermal conductivity", "of": {"temperature_K": 300}, "method": {"name": "the phonons' Boltzmann equation with three-phonon, four-phonon and isotope scattering, and wave-like tunnelling between branches, on forces from r²SCAN", "program": "Our DFT code, phono3py 4.13 and FourPhonon 1.3, with our own scripts for the force constants", "known_error": "In our test of r²SCAN near 300 K on 44 crystals that are bonded in three dimensions, it lay typically 13% above single crystals' measured values and 50% above polycrystals', and one in ten was off by a factor of 2."}, "notes": ["Cd and Zn are ordered here on sites with like surroundings, over which a real sample may mix them at random. The conductivity is the ordered model's. Scattering by disorder is left out, so the disordered alloy's may be several times lower, above all where it mixes unlike masses.", "The conductivity is a mean over directions, for the perfect lattice as it is at 0 K, whether or not that survives to this temperature.", "The force constants were fitted to the forces in 178 randomly displaced supercells, with Born charges found by perturbation theory in our DFT code with r²SCAN.", "The strongest bonds set the cubic forces' share, which says little of a loosely held atom.", "The carriers' medians are weighted by the heat that each mode carries, and that of the free path needn't be the product of the other two. These medians follow whichever modes still carry the heat, so more scattering can raise them.", "Branches are counted from the lowest at each wavevector.", "The phonons' mesh has 1,210 wavevectors, and a listed mode's share of the heat is that of all its equivalent wavevectors together. The modes nearest Γ also stand for the longer waves that the mesh misses, so their shares, and those of the lowest frequencies, depend on the mesh.", "The grains' walls are taken to scatter every phonon. The values by axis within one grain have the bulk crystal's tunnelling.", "An element's sites are numbered in the order in which the structure lists them.", "Wavevectors q are in the reciprocal axes of the conventional cell.", "The remaining notes are on the crystal's structure and ground state.", "The gap in r²SCAN is typically 20 to 30% too narrow, by our tests."], "structure": {"cell": {"a": 5.594, "c": 10.817}, "sites": [["Cd", "2a", 0, 0, 0], ["Zn", "2c", 0, 0.5, 0.25], ["Ge", "2b", 0, 0, 0.5], ["Ge", "2d", 0, 0.5, 0.75], ["P", "8g", 0.2311, 0.2379, 0.6302]], "relaxed_in": "r²SCAN", "starting_structure": "a calculated one from the Open Quantum Materials Database"}, "values": {"conductivity_W_per_m_K": 19, "conductivity_by_axis_W_per_m_K": {"a": 19, "b": 19, "c": 19}, "isotopically_pure_conductivity_W_per_m_K": 20, "conductivity_in_100_nm_grains_W_per_m_K": 6.1, "conductivity_by_axis_within_one_100_nm_grain_W_per_m_K": {"a": 6.4, "b": 6.4, "c": 5.6}, "frequency_below_which_heat_is_carried_in_100_nm_grains_cm-1": {"50%": 66, "90%": 151}, "percent_of_heat_by_the_lowest_three_branches_in_100_nm_grains": 59, "lattice_thermal_diffusivity_mm2_per_s": 11, "isochoric_heat_capacity_MJ_per_m3_K": 1.73, "heat_carriers": {"median_free_path_nm": 390, "median_speed_km_per_s": 2.8, "median_lifetime_ps": 130, "percent_of_heat_capacity_that_carries_half_the_heat": 0.5}, "frequency_below_which_heat_is_carried_cm-1": {"50%": 43, "90%": 109}, "percent_of_heat_by_frequency_cm-1": {"0 to 40": 40, "40 to 60": 34, "60 to 80": 11, "80 to 100": 4, "100 to 120": 3, "120 to 140": 3, "140 to 160": 3, "over 160": 2}, "percent_of_heat_by_branch": {"1": 32, "2": 29, "3": 25, "4": 2, "5": 2, "6": 1, "7 to 24": 10}, "modes_that_carry_the_most_heat": [{"branch": 3, "at": "q = (1/11, 0, 0)", "equivalent_wavevectors": 4, "frequency_cm-1": 29, "speed_km_per_s": 5.2, "lifetime_ps": 320, "percent_of_heat": 6.4}, {"branch": 3, "at": "q = (1/11, 0, 1/5)", "equivalent_wavevectors": 8, "frequency_cm-1": 46, "speed_km_per_s": 5.2, "lifetime_ps": 140, "percent_of_heat": 5.2}, {"branch": 1, "at": "q = (1/11, 0, 1/5)", "equivalent_wavevectors": 8, "frequency_cm-1": 21, "speed_km_per_s": 2.5, "lifetime_ps": 450, "percent_of_heat": 3.8}, {"branch": 3, "at": "q = (0, 0, 1/5)", "equivalent_wavevectors": 2, "frequency_cm-1": 31, "speed_km_per_s": 5.0, "lifetime_ps": 300, "percent_of_heat": 3.2}, {"branch": 2, "at": "q = (1/11, 0, 0)", "equivalent_wavevectors": 4, "frequency_cm-1": 20, "speed_km_per_s": 3.5, "lifetime_ps": 340, "percent_of_heat": 3.1}, {"branch": 3, "at": "q = (1/11, 1/11, 0)", "equivalent_wavevectors": 4, "frequency_cm-1": 43, "speed_km_per_s": 5.3, "lifetime_ps": 130, "percent_of_heat": 2.4}, {"branch": 3, "at": "q = (1/11, 1/11, 1/5)", "equivalent_wavevectors": 8, "frequency_cm-1": 57, "speed_km_per_s": 5.2, "lifetime_ps": 74, "percent_of_heat": 2.4}, {"branch": 2, "at": "q = (1/11, 0, 1/5)", "equivalent_wavevectors": 8, "frequency_cm-1": 30, "speed_km_per_s": 3.5, "lifetime_ps": 140, "percent_of_heat": 2.2}], "heat_capacity_weighted_anharmonic_linewidth_percent_of_frequency": 0.66, "cubic_forces_at_classical_thermal_displacements_percent_of_harmonic": 16, "four_phonon_percent_of_heat_carrying_phonons_scattering": 9, "tunnelling_percent_of_conductivity": 0}, "ground_state": {"method": "r²SCAN", "program": "our DFT code", "energy_above_hull_meV_per_atom": 12, "magnetic_order": "none"}, "repeats": [{"of": "the phonons' Boltzmann equation", "report": ["Lattice thermal conductivity at 300 K: 19.4 W/(m K), as a mean over directions. phono3py solved the phonons' Boltzmann equation with three-phonon and isotope scattering, and FourPhonon's rates of four-phonon scattering. The force constants were fitted to the forces of VASP's r²SCAN in 178 randomly displaced supercells, with Born charges found by perturbation theory in our DFT code with r²SCAN. VASP repeated the displaced supercells, on our DFT code's structure, and its restoring forces differ by 0.7%. The whole fit was made again, to its forces alone.", "It is 19.4 in the plane of a and b, and 19.3 along c.", "The heat capacity is 1.73 MJ/(m³ K). In displacements as large as classical thermal motion's, the cubic forces are 16% of the harmonic ones. The strongest bonds set that figure, which says little of a loosely held atom. Over all the modes, most of which carry little heat, the phonons' widths are on average 0.7% of their frequencies. Four-phonon collisions make 9% of the scattering of those that carry the heat.", "Half of the heat is carried by phonons below 43 cm⁻¹, and nine tenths below 108, in a spectrum that reaches 398 and whose widest gap runs from 232 to 287. Half is carried by free paths of over 380 nm, in modes that hold 0.53% of the heat capacity. Half is carried by phonons that are faster than 2.8 km/s, and half by those that live longer than 130 ps. These medians follow whichever modes still carry the heat, so more scattering can raise them.", "It would be 10% higher without four-phonon scattering, 6% higher with one isotope of each element, and 1% lower by relaxation times, which treat every collision as resisting the flow. Tunnelling between modes gives under 0.5% of it. Our own correction for the longest sound waves, which phono3py's mesh samples poorly, gives 16% of it. In grains of 100 nm, whose walls scatter every phonon, it is 6.13 W/(m K), or 32% as much.", "Any Born charges are our DFT code's, and the same programs solved the Boltzmann equation for both."], "run_times": {"this_calculation": ["phono3py and FourPhonon, phonon Boltzmann transport with three-phonon scattering and randomly sampled four-phonon processes, after a fit of force constants to given forces (8 atoms, 1,210 three-phonon q-points): 3.2 min on 16 vCPUs (AMD EPYC)."]}}], "notes_on_the_results": {"notes": ["The conductivity would be 11% higher without four-phonon scattering, and 1% lower in the relaxation-time approximation.", "Our own correction for the longest sound waves, which phono3py's mesh samples poorly, gives 16% of the conductivity.", "By the fitted force constants, the lowest optical mode at Γ is 80 cm⁻¹, moving the atoms mostly perpendicular to c, with 45% of its kinetic energy on Cd, 26% on Zn, 17% on P and 12% on Ge (11% on Ge2); and the lowest mode of the waves that double the cell, at q = (1/2, 1/2, 0), is 62 cm⁻¹, moving the atoms mostly perpendicular to c, with 67% of its kinetic energy on Cd, 17% on P and 13% on Ge (13% on Ge1).", "A separate calculation of its harmonic spectrum, by frozen waves, found no imaginary mode at its own wavevectors."]}, "run_times": {"this_property": ["Our DFT code, r²SCAN single point, 48 runs: from 7 s (40 atoms, 9 k-points) to 22 s (40 atoms, 24 k-points) on 16 vCPUs (AMD EPYC), summing to 9.0 min.", "Our DFT code, r²SCAN single point, 134 runs: from 12 s (24 atoms, 12 k-points) to 34 s (32 atoms, 12 k-points) on 4 vCPUs (AMD EPYC), summing to 50 min.", "Our DFT code, r²SCAN DFPT permittivity and Born charges with their ground state (8 atoms, 128 k-points, 9×9×9 k-mesh for the density and further k-points of its own for the field's response): 1.7 min on 16 vCPUs (AMD EPYC).", "phono3py and FourPhonon, phonon Boltzmann transport with three-phonon scattering and randomly sampled four-phonon processes, after a fit of force constants to given forces (8 atoms, 1,210 three-phonon q-points): 2.6 min on 16 vCPUs (AMD EPYC)."]}}